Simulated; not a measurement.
{"formula": "RbNa2BS3", "space_group": "Pmmn", "property": "electric field gradients and quadrupole couplings", "method": {"name": "r²SCAN+rVV10", "program": "dft", "known_error": "In our tests on 74 crystals, 83 quadrupole couplings of various elements lay typically 10% from the measured ones, and within 25% four times in five, though small ones can be far off."}, "notes": ["The gradients are for atoms at rest. Vzz is the tensor's principal value of largest size. A coupling is the size of eQVzz/h, for the isotope's tabulated quadrupole moment Q (Stone, IAEA, INDC(NDS)-0833, 2021). A site's number counts its element's sites in the structure's order.", "The remaining notes are on the crystal's structure and ground state.", "The gap in r²SCAN+rVV10 is typically 20 to 30% too narrow, by our tests."], "caution": "Some of these results are doubtful; see the notes after them.", "values": {"sites": {"Rb": {"Vzz_1e21_V_per_m2": -5.39, "asymmetry": 0.02, "isotope": "87Rb", "quadrupole_coupling_size_MHz": 17.4, "highest_NQR_line_MHz": 8.69}, "Na": {"Vzz_1e21_V_per_m2": 0.75, "asymmetry": 0.03, "isotope": "23Na", "quadrupole_coupling_size_MHz": 1.88, "highest_NQR_line_MHz": 0.94}, "B": {"Vzz_1e21_V_per_m2": 2.4, "asymmetry": 0.05, "Vzz_axis": "along b", "isotope": "11B", "quadrupole_coupling_size_MHz": 2.36, "highest_NQR_line_MHz": 1.18}, "S1": {"Vzz_1e21_V_per_m2": -9.98, "asymmetry": 0.85, "isotope": "33S", "quadrupole_coupling_size_MHz": 16.8, "highest_NQR_line_MHz": 9.32}, "S2": {"Vzz_1e21_V_per_m2": -9.28, "asymmetry": 0.99, "isotope": "33S", "quadrupole_coupling_size_MHz": 15.6, "highest_NQR_line_MHz": 8.96}}}, "structure": {"origin_choice": 2, "cell": {"a": 6.878, "b": 7.256, "c": 6.741}, "sites": [["Rb", "2a", 0.25, 0.25, 0.0807], ["Na", "4e", 0.25, 0.53, 0.6203], ["B", "2b", 0.25, 0.75, 0.2201], ["S", "2b", 0.25, 0.75, 0.9511], ["S", "4f", 0.5219, 0.25, 0.6393]], "relaxed_in": "r²SCAN+rVV10", "starting_structure": "a calculated one, made by putting other elements into a structure from the Materials Project or the Crystallography Open Database and relaxing it with the learned potential PET-OMat"}, "ground_state": {"method": "r²SCAN+rVV10", "program": "dft", "energy_above_hull_meV_per_atom": 12, "magnetic_order": "none"}, "notes_on_the_results": {"notes": ["By Löwdin's projections, B's p orbital along the axis of Vzz holds 0.66 electrons, and the two across it 0.83 each on average. These counts move charge from anions to cations, so they compare only between sites with like neighbours, and to about 0.03 electron. In our tests an imbalance of under 0.2 electron followed the gradient poorly.", "Where the asymmetry is near 1, Vzz's sign and axis say little."]}, "run_times": {"this_property": ["r²SCAN+rVV10 single point with electric field gradients (14 atoms, 108 k-points): 11 s on 4 vCPUs (AMD EPYC).", "r²SCAN+rVV10 single point (14 atoms, 108 k-points): 31 s on 4 vCPUs (Intel Xeon).", "Together these used 2.8 vCPU-minutes."]}}